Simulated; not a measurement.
{"formula": "PtAsP", "space_group": "P2_1/c", "property": "Bader charges", "method": {"name": "r²SCAN, with Bader's analysis of the density", "program": "our DFT code", "known_error": "In our tests on over 100 crystals, our DFT code's and VASP's mean charges of an element differed by 0.01 e in the median, and by about 0.3 e at most, in perchlorates, where our DFT code's match a calculation with all the electrons."}, "notes": ["A Bader charge is not an oxidation state: in a salt it's usually smaller, and in an alloy it also counts how the atoms share the space.", "Our own script averages the atoms' charges, and gives any maximum of the density on a bond between two like atoms of a non-metal or metalloid to those atoms.", "Electrons between the atoms, as in an electride, count as an atom's unless the density has a maximum there.", "The values leave out spin–orbit coupling."], "caution": "The crystal's structure or ground state is in some doubt; see the notes after the results.", "structure": {"cell": {"a": 6.023, "b": 5.875, "c": 6.016, "beta": 102.17}, "sites": [["Pt", "4e", 0.2387, 0.0096, 0.246], ["As", "4e", 0.3464, 0.6176, 0.154], ["P", "4e", 0.1471, 0.1172, 0.8526]], "relaxed_in": "r²SCAN", "starting_structure": "a calculated one from the Alexandria database"}, "values": {"mean_charges_e": {"Pt": -0.26, "As": 0.19, "P": 0.06}, "mean_basin_volumes_Å3": {"Pt": 18.6, "As": 17.5, "P": 15.9}}, "ground_state": {"method": "r²SCAN", "program": "our DFT code", "energy_above_hull_meV_per_atom": 54, "magnetic_order": "none"}, "notes_on_the_results": {"notes": ["The remaining notes are on the crystal's structure and ground state.", "Another structure of this formula, one from the Materials Project in space group P2_13, lies 36 meV per atom below the crystal."]}, "run_times": {"this_property": ["Our DFT code, r²SCAN single point with Bader charges (12 atoms, 448 k-points): 19 s on 16 vCPUs (AMD EPYC)."]}}